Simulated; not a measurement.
{"what": "The passage of one N atom through monolayer h-BN with no defect.", "series": ["Non-metal atoms through monolayer h-BN with no defect (the atom changes)", "N atoms through openings in monolayer h-BN (the opening changes)", "N atoms through sheets with no defect (the sheet changes)"], "method": "Plane-wave PAW DFT in VASP 6.6.1, with Gaussian smearing of 0.01 eV, and a correction of the energy for the cell's dipole. Structures, and every value that names no other method, are from r²SCAN+rVV10 on Γ alone, at its own lattice constant. Structures, paths and vibrations are on quicker settings (450 eV, coarser grids and softer datasets), and the values under energies are single points at 500 eV. At each minimum and top the next lower total moment was tried too. So was the next higher, if the free guest and the empty sheet have that much, if moments were opposed, or if the gap for turning a spin was under 1.2 eV. Where a low-lying state had two or more unpaired electrons on separate atoms, one start with those opposed was tried as well. The values of HSE06+D3(BJ), rev-vdW-DF2, RPBE+D3(0) are single points at those structures, from r²SCAN+rVV10's lowest spin state and any of another total within 0.4 eV, and not their own minima or saddles. D3 is added by the library dftd3, with no three-body term. The periodic cell is neutral, with one guest, and the sheet free-standing, with no substrate or field. Spin is collinear, with no spin–orbit coupling. Energies are static, with no zero-point or thermal terms, except where they say so.", "search": "The learned potential PET-MAD-S 1.6 proposed the structures: it dropped the atom on up to ten spots of each face (or of one, where they're alike) and put it at 16 random places in the sheet, all within 2.3 Å of the cell's middle, and relaxed 1 way through, of which 1 had its minima relaxed in DFT. The minima and tops given here were then relaxed in r²SCAN+rVV10, with every atom free and the cell fixed, by our own optimiser. A hop's images were roughly relaxed across it, each with a spring to its proposed place, and its saddle was then converged with no spring. A saddle's order was tested only in the guest's own vibrations. The atom was also dropped on any of the usual sites that those lacked in r²SCAN+rVV10 itself, and straight over the potential's best landing if that lay within the sheet and no other drop had reached it. The path is the lowest over all those hops, which may be joined through copies by symmetry. Hops that looked far lower than the highest weren't climbed. No path was tried on which the atom stays behind in place of one of the sheet's, or carries one away, so a lower route may exist.", "lab_check": "This kind missed its only measured barrier: r²SCAN+rVV10 gives 4.2 eV for H through flat graphene, four times the 1.0 eV that one lab infers for it (Sun et al., arXiv:1912.09220), perhaps of another process. H's binding to graphene is within 3% of a value inferred from its lifetime on graphite, and Si's bond in graphene's vacancy within 4% of its imaged length. Six of seven observed sites or moments are right. The exception is H on h-BN, which is seen on B in a thin film, and here rests unbonded. Nothing is checked for the chalcogenides, or for a barrier at a defect.", "known_errors": "The search can miss a lower path or minimum. Two random cases that were searched again, harder and from another seed, gave the same within 1 meV, which is too few to say how often. The cell's size is still untested for atoms. The other functionals are at the main one's lattice constant, so part of their spread is strain. In graphene and h-BN, RPBE gains about 0.8 eV for each Å by which the sheet's bonds lengthen in all, which can be most of a low barrier, and rev-vdW-DF2 a third of that. ", "definitions": "A minimum counts if the guest has pulled none of the sheet's atoms from its place, or else only where no other was found. A landing is the lowest such one that an atom dropped from that side relaxed into, which can lie within the sheet, or any lower one on the paths at over 0.5 Å from the middle on that side, if the way from there has the same top. A barrier is the path's top over that landing, so it leaves out the energy to get away again afterwards. The binding energy is the free atom's and the empty sheet's, less that of the deepest minimum that counts, which needn't lie on the path. A height is over the sheet's middle plane, as that lies about the atom. ", "empty_sheet": {"cell": "B36N36", "lattice_constant_A": 2.498, "faces_are_alike": true, "widest_straight_channel_radius_to_the_nuclei_A": 1.44, "buckling_A": 0.01, "cell_moment_muB": 0, "gap_between_the_cells_levels_at_Γ_eV": {"r²SCAN+rVV10": 5.18, "HSE06+D3(BJ)": 5.65}}, "free_atom_moment_muB": {"r²SCAN+rVV10": 3.0, "HSE06+D3(BJ)": 3.0, "rev-vdW-DF2": 3.0, "RPBE+D3(0)": 3.0}, "outcome": "In r²SCAN+rVV10 the top lies 2.4 eV over the free atom, so a landed atom leaves the sheet more easily than it passes, unless leaving has as high a barrier, which wasn't calculated. The guest is one of the sheet's own elements, so it can fill an empty site, or change places with one of the sheet's atoms. Only its own passage was searched, and such an exchange may be far easier, so no rate is given. On this very path the guest pushes a like atom out of the lower face, and the highest point that was calculated before that lies only 0.6 eV over the landing, in r²SCAN+rVV10 on the quicker settings. So the element probably gets through far more easily than the barrier suggests, which is only that for the same atom to come out.", "energies": {"barrier_from_above_eV": {"r²SCAN+rVV10": 2.54, "HSE06+D3(BJ)": 2.62, "rev-vdW-DF2": 2.28, "RPBE+D3(0)": 2.28}, "binding_energy_eV": {"r²SCAN+rVV10": 0.18, "HSE06+D3(BJ)": 0.2, "rev-vdW-DF2": 0.52, "RPBE+D3(0)": 0.42}, "top_over_the_free_atom_eV": {"r²SCAN+rVV10": 2.36, "HSE06+D3(BJ)": 2.42, "rev-vdW-DF2": 1.76, "RPBE+D3(0)": 1.86}, "deepest_minimum_over_half_a_molecule_of_N₂_eV": {"r²SCAN+rVV10": 4.6, "HSE06+D3(BJ)": 4.67, "rev-vdW-DF2": 4.6, "RPBE+D3(0)": 4.61}, "top_over_half_a_molecule_of_N₂_eV": {"r²SCAN+rVV10": 7.14, "HSE06+D3(BJ)": 7.29, "rev-vdW-DF2": 6.88, "RPBE+D3(0)": 6.89}}, "the_guest's_vibrations_per_cm": {"about": "Harmonic, and negative where imaginary. The sheet is held still, so the top's lowest, which is taken as the one along the path, can be real. Those under about 100, or 200 for H, are within the noise.", "at_the_landing_from_above": [307, 493, 681], "at_the_top": [167, 651, 1058]}, "what_zero_point_energy_would_add_to_the_barrier_eV": 0.01, "landing_from_above": {"height_A": 1.49, "nearest_neighbours_A": {"B": [1.51], "N": [1.53]}, "moment_in_the_guest's_paw_sphere_muB": 0.66, "guest_bader_charge_e": -0.65, "largest_move_of_a_sheet_atom_A": 0.58, "cell_moment_muB": {"r²SCAN+rVV10": 1.0, "HSE06+D3(BJ)": 1.0, "rev-vdW-DF2": 1.0, "RPBE+D3(0)": 1.0}, "gap_between_the_cells_levels_at_Γ_eV": {"r²SCAN+rVV10": 2.09, "HSE06+D3(BJ)": 3.17}}, "top_of_the_path": {"height_A": -0.98, "nearest_neighbours_A": {"N": [1.36], "B": [1.44]}, "moment_in_the_guest's_paw_sphere_muB": 0.31, "guest_bader_charge_e": -1.14, "largest_move_of_a_sheet_atom_A": 1.68, "sheet_bonds_opened": ["B–N from 1.44 to 2.46 Å"], "cell_moment_muB": {"r²SCAN+rVV10": 1.0, "HSE06+D3(BJ)": 1.0, "rev-vdW-DF2": 1.0, "RPBE+D3(0)": 1.0}, "gap_between_the_cells_levels_at_Γ_eV": {"r²SCAN+rVV10": 1.63, "HSE06+D3(BJ)": 2.63}, "energy_of_deforming_the_sheet_alone_eV": 7.21}, "path": {"about": "From above to below, in r²SCAN+rVV10 on the quicker settings. Energies count from the landing from above, and the images' include the smearing's entropy. Images are only roughly relaxed, on springs, and can lie a few per cent over a saddle. Of two humps in a hop that mirror each other only one was climbed.", "steps": [{"minimum_eV": 0.0, "height_A": 1.49, "nearest_neighbours_A": {"B": [1.51], "N": [1.53]}}, {"hop": "not climbed, as it looked far lower than the highest"}, {"minimum_eV": 0.56, "nearest_neighbours_A": {"N": [1.54], "B": [1.6, 1.6, 1.63]}}, {"hop": "climbed", "top_eV": 2.54, "images_height_A": [1.03, 0.74, 0.37, -0.07, -0.52, -0.88, -0.98, -1.37, -1.42, -1.21, -1.03], "images_eV": [0.56, 0.44, 0.06, 0.04, 0.2, 0.96, 2.54, 0.25, 0.04, 0.42, 0.56], "images_cell_moment_muB": [1.0, 1.0, 1.0, 1.0, 1.0, 1.0, 1.0, 1.0, 1.0, 1.0, 1.0], "its_dips_relaxed": [{"minimum_eV": 0.0, "height_A": 0.12, "nearest_neighbours_A": {"B": [1.48, 1.48, 1.58], "N": [1.53]}}, {"minimum_eV": 0.0, "height_A": -1.49, "nearest_neighbours_A": {"B": [1.51], "N": [1.53]}}]}, {"minimum_eV": 0.56, "nearest_neighbours_A": {"N": [1.54], "B": [1.6, 1.6, 1.63]}}, {"hop": "not climbed, as it looked far lower than the highest"}, {"minimum_eV": 0.0, "height_A": -1.49, "nearest_neighbours_A": {"B": [1.51], "N": [1.53]}}]}, "structures": {"about": "Cartesian positions in Å, from r²SCAN+rVV10, of the guest and then of 24 of the sheet's atoms about its way.", "cell": [[14.99, 0.0, 0.0], [-7.495, 12.982, 0.0], [0.0, 0.0, 14.0]], "empty": ["B 0.00 1.44 0.00", "N 1.25 0.72 0.00", "B -1.25 3.61 0.00", "N 0.00 2.88 0.00", "N -1.25 5.05 0.00", "B 1.25 -0.72 0.00", "N 2.50 -1.44 0.00", "B 2.50 1.44 0.00", "N 3.75 0.72 0.00", "B 1.25 3.61 0.00", "N 2.50 2.88 0.00", "B -5.00 1.44 0.00", "N -3.75 0.72 0.00", "B -2.50 -2.88 0.00", "N -1.25 -3.61 0.00", "B -3.75 -0.72 0.00", "N -2.50 -1.44 0.00", "B -2.50 1.44 0.00", "N -1.25 0.72 0.00", "B -3.75 3.61 -0.01", "N -2.50 2.88 0.00", "B 0.00 -2.88 0.00", "B -1.25 -0.72 0.00", "N 0.00 -1.44 0.00"], "landing_from_above": ["N -0.73 1.02 1.78", "B 0.06 1.48 0.58", "N 1.28 0.72 0.24", "B -1.23 3.61 0.17", "N 0.01 2.92 0.24", "N -1.25 5.05 0.03", "B 1.26 -0.71 0.16", "N 2.50 -1.44 0.03", "B 2.51 1.44 0.10", "N 3.75 0.72 -0.02", "B 1.25 3.61 0.10", "N 2.50 2.89 0.08", "B -5.01 1.45 -0.02", "N -3.76 0.72 0.04", "B -2.50 -2.90 -0.03", "N -1.25 -3.61 -0.01", "B -3.75 -0.73 0.01", "N -2.50 -1.45 0.04", "B -2.55 1.46 0.20", "N -1.30 0.69 0.40", "B -3.75 3.61 0.06", "N -2.50 2.88 0.18", "B 0.00 -2.89 0.06", "B -1.26 -0.78 0.20", "N 0.00 -1.45 0.18"], "top_of_the_path": ["N -1.53 1.36 -1.54", "B 0.05 1.48 -0.79", "N 1.25 0.73 -0.38", "B -1.27 3.63 -0.21", "N -0.01 2.90 -0.38", "N -1.25 5.06 0.03", "B 1.25 -0.73 -0.21", "N 2.49 -1.43 0.03", "B 2.49 1.45 -0.15", "N 3.73 0.73 0.00", "B 1.24 3.61 -0.15", "N 2.49 2.89 -0.11", "B -5.01 1.46 -0.09", "N -3.77 0.76 -0.40", "B -2.50 -2.89 -0.10", "N -1.25 -3.61 0.08", "B -3.73 -0.70 -0.37", "N -2.49 -1.47 -0.41", "B -2.65 1.62 -0.68", "N -0.85 0.18 -1.54", "B -3.78 3.65 0.09", "N -2.55 2.96 -0.18", "B 0.01 -2.91 0.09", "B -1.18 -0.93 -0.68", "N 0.03 -1.51 -0.18"]}, "run_times": ["r²SCAN+rVV10 relaxations of the perfect sheet's unit in VASP, at eight lattice constants (2 atoms): 412 s on 8 vCPUs (AMD EPYC).", "r²SCAN+rVV10 relaxation in VASP, with any trials of other spin states, 8 runs (72 to 73 atoms): 275 to 5,567 s each on 16 vCPUs (AMD EPYC, Intel Xeon).", "a search for resting places and paths, by the learned potential PET-MAD-S 1.6 (73 atoms): 318 s on 8 vCPUs (Intel Xeon).", "r²SCAN+rVV10 relaxation of one image across its path, in VASP, 9 runs (73 atoms): 1,031 to 2,691 s each on 16 vCPUs (AMD EPYC, Intel Xeon).", "r²SCAN+rVV10 search for a saddle in VASP, with the guest's vibrations and any trials of other spin states there (73 atoms): 3,112 s on 16 vCPUs (Intel Xeon).", "single points in VASP, with any trials of other spin states, by r²SCAN+rVV10, rev-vdW-DF2, RPBE+D3(0), 3 runs (72 to 73 atoms): 446 to 1,528 s each on 16 vCPUs (AMD EPYC, Intel Xeon).", "single points in VASP, with any trials of other spin states, by r²SCAN+rVV10, HSE06+D3(BJ), 3 runs (72 to 73 atoms): 751 to 851 s each on 32 vCPUs (AMD EPYC, Intel Xeon).", "single points in VASP, with any trials of other spin states, by r²SCAN+rVV10 (72 atoms): 260 s on 16 vCPUs (AMD EPYC).", "the guest's vibrations by finite differences, in r²SCAN+rVV10, in VASP (73 atoms): 1,107 s on 16 vCPUs (AMD EPYC).", "single points in VASP, with any trials of other spin states, by r²SCAN+rVV10, rev-vdW-DF2, RPBE+D3(0), 2 runs (1 to 2 atoms): 128 to 479 s each on 8 vCPUs (AMD EPYC).", "single points in VASP, with any trials of other spin states, by r²SCAN+rVV10, HSE06+D3(BJ), 2 runs (1 to 2 atoms): 149 to 303 s each on 8 vCPUs (AMD EPYC).", "single points in VASP, with any trials of other spin states, by r²SCAN+rVV10 (1 atoms): 145 s on 8 vCPUs (AMD EPYC).", "r²SCAN+rVV10 relaxation in VASP, with any trials of other spin states (2 atoms): 235 s on 8 vCPUs (AMD EPYC)."]}